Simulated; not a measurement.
{"formula": "Ag2MgMnO4", "space_group": "P2/m", "property": "phonon spectrum", "method": {"name": "harmonic phonons by finite displacements in r²SCAN+U", "program": "The DFT code for the forces and phonopy 4.13 for the interpolation, with our own scripts for the force constants and sums", "known_error": "In our tests of r²SCAN on magnetic insulators, mostly with a U, the highest optical frequency at Γ, without any longitudinal shift, was typically 1% from the measured one and at worst 35% (17 crystals), and the entropy, which lacks the spins' part, up to 22% too low (4)."}, "notes": ["The force constants are from frozen waves at 12 distinct wavevectors, on a superlattice that is at least 10 Å across.", "The LO–TO splitting is from Born charges and ε∞ found by perturbation theory with PBEsol+U, on the crystal as relaxed in PBEsol+U, with a U of 3.9 eV on Mn, so the longitudinal modes and the highest frequency are less sure than the rest.", "The optical frequencies at Γ are without the shift of the longitudinal modes.", "The sums over the modes are given whether or not the crystal survives to each temperature, and leave out anharmonicity, thermal expansion and the spins' part.", "An instability between the calculated wavevectors could be missed, as could a weak one to a uniform strain.", "The Debye temperature is that of a Debye spectrum with the same mean frequency, and can lie far from the usual one, which rests on the sound waves.", "The dispersion's lines are in the reciprocal axes of the conventional cell, and run from Γ up to the wave that doubles the primitive cell. A point with * is interpolated, which is least sure for the lowest branches, and can make a real mode imaginary. At ζ = 0 the longitudinal modes have their shift for that direction.", "Wavevectors q are in the reciprocal axes of the conventional cell.", "The remaining notes are on the crystal's structure and ground state.", "In our tests on oxides, the gap in r²SCAN with a U missed measured ones by 0.5 eV on average, and was about as often too wide as too narrow.", "r²SCAN+U can choose the wrong magnetic order, or give one to a crystal that really has none."], "values": {"has_imaginary_modes": false, "highest_frequency_cm-1": 676, "optical_frequencies_at_gamma_cm-1": [82, 92, 93, 122, 151, 259, 265, 330, 361, 371, 432, 432, 442, 472, 473, 501, 508, 555, 607, 614, 647], "highest_longitudinal_frequency_at_gamma_cm-1": 665, "frequencies_at_zone_boundary_cm-1": {"q = (0, 0, 1/2)": [39, 41, 60, 60, 82, 124, 155, 186, 249, 257, 258, 372, 391, 420, 420, 454, 456, 466, 500, 527, 577, 588, 667, 676], "q = (1/2, 0, 0)": [66, 71, 82, 89, 99, 117, 149, 208, 225, 290, 299, 343, 379, 409, 435, 443, 452, 464, 550, 573, 581, 584, 615, 652], "q = (1/2, 0, 1/2)": [71, 71, 91, 99, 129, 145, 155, 199, 227, 264, 270, 336, 386, 408, 423, 453, 454, 460, 545, 550, 580, 599, 607, 663], "q = (1/2, 1/2, 0)": [78, 90, 125, 128, 155, 161, 239, 246, 260, 276, 365, 398, 424, 433, 451, 462, 493, 494, 500, 516, 562, 578, 588, 610], "q = (1/2, 1/2, 1/2)": [79, 89, 122, 124, 138, 160, 244, 256, 276, 279, 352, 403, 421, 442, 461, 464, 466, 471, 505, 520, 546, 586, 591, 626], "q = (0, 1/2, 0)": [86, 97, 117, 122, 129, 144, 247, 265, 294, 336, 383, 406, 409, 413, 427, 454, 475, 498, 512, 526, 580, 581, 581, 582], "q = (0, 1/2, 1/2)": [87, 101, 116, 119, 155, 168, 238, 252, 280, 334, 382, 404, 412, 418, 435, 438, 475, 479, 509, 533, 554, 555, 608, 623]}, "dispersion_cm-1": {"(ζ, 0, 0)": {"ζ = 0": [0, 0, 0, 82, 93, 94, 122, 151, 259, 265, 331, 361, 371, 432, 440, 442, 472, 488, 508, 541, 555, 612, 633, 647], "ζ = 1/8*": [20, 27, 44, 81, 98, 109, 121, 149, 253, 267, 327, 364, 375, 429, 432, 442, 471, 476, 521, 544, 559, 612, 629, 648], "ζ = 1/4*": [42, 47, 70, 79, 112, 114, 137, 159, 238, 273, 319, 371, 382, 404, 433, 443, 464, 468, 536, 552, 568, 613, 617, 650], "ζ = 3/8*": [60, 65, 75, 87, 103, 126, 136, 203, 219, 282, 308, 359, 377, 405, 434, 443, 456, 465, 546, 563, 575, 600, 614, 652], "ζ = 1/2": [66, 71, 82, 89, 99, 117, 149, 208, 225, 290, 299, 343, 379, 409, 435, 443, 452, 464, 550, 573, 581, 584, 615, 652]}, "(0, ζ, 0)": {"ζ = 0": [0, 0, 0, 82, 92, 94, 121, 151, 260, 265, 330, 361, 371, 432, 442, 470, 473, 501, 508, 541, 555, 607, 614, 647], "ζ = 1/8*": [23, 43, 64, 89, 109, 123, 147, 153, 258, 291, 322, 372, 376, 433, 445, 469, 475, 493, 508, 547, 562, 603, 604, 640], "ζ = 1/4": [59, 66, 93, 104, 112, 154, 173, 246, 247, 308, 352, 381, 393, 434, 435, 458, 479, 486, 508, 544, 578, 588, 594, 626], "ζ = 3/8*": [77, 100, 106, 111, 117, 156, 229, 250, 291, 333, 369, 403, 406, 416, 424, 455, 475, 493, 503, 542, 575, 580, 585, 605], "ζ = 1/2": [86, 97, 117, 122, 129, 144, 247, 265, 294, 336, 383, 406, 409, 413, 427, 454, 475, 498, 512, 526, 580, 581, 581, 582]}, "(0, 0, ζ)": {"ζ = 0": [0, 0, 0, 82, 92, 93, 121, 151, 259, 265, 332, 361, 371, 432, 432, 442, 472, 473, 501, 508, 555, 609, 647, 663], "ζ = 1/8*": [10, 11, 57, 82, 89, 90, 122, 151, 259, 264, 324, 362, 374, 429, 431, 445, 470, 471, 500, 511, 558, 607, 650, 665], "ζ = 1/4*": [21, 22, 79, 80, 83, 110, 124, 153, 258, 260, 302, 366, 381, 425, 426, 449, 464, 469, 500, 518, 565, 601, 658, 669], "ζ = 3/8*": [32, 34, 68, 68, 82, 124, 153, 162, 255, 257, 274, 370, 388, 421, 422, 453, 458, 467, 500, 524, 572, 593, 665, 673], "ζ = 1/2": [39, 41, 60, 60, 82, 124, 155, 186, 249, 257, 258, 372, 391, 420, 420, 454, 456, 466, 500, 527, 577, 588, 667, 676]}}, "density_of_states": {"bin_width_cm-1": 40, "percent_of_modes": [0, 6, 12, 8, 3, 3, 8, 4, 2, 6, 10, 11, 5, 7, 9, 4, 2]}, "mean_frequency_cm-1": 350, "mean_frequency_by_element_cm-1": {"Ag": 126, "Mg": 351, "Mn": 330, "O": 468}, "debye_temperature_of_the_mean_frequency_K": 672, "widest_gap_cm-1": 0, "zero_point_energy_meV_per_atom": 65.2, "vibrational_free_energy_meV_per_atom": {"50 K": 65, "100 K": 63, "200 K": 53, "298 K": 36, "600 K": -52, "1000 K": -225}, "vibrational_entropy_J_per_K_mol_atoms": {"50 K": 1.7, "100 K": 5.4, "200 K": 13.2, "298 K": 20.1, "600 K": 35.1, "1000 K": 47.3}, "isochoric_heat_capacity_J_per_K_mol_atoms": {"50 K": 3.5, "100 K": 7.8, "200 K": 15.0, "298 K": 19.2, "600 K": 23.2, "1000 K": 24.3}, "isochoric_specific_heat_at_298_K_J_per_g_K": 0.427, "mean_on_site_force_constant_N_per_m": {"Ag": 144, "Mg": 195, "Mn": 417, "O": 221}, "rms_displacement_along_one_axis_at_298_K_Å": {"Ag": 0.089, "Mg": 0.075, "Mn": 0.062, "O": 0.074}, "rms_displacement_along_one_axis_at_0_K_Å": {"Ag": 0.039, "Mg": 0.048, "Mn": 0.035, "O": 0.051}, "rms_displacement_by_axis_at_298_K_Å": {"Ag": {"a": 0.097, "b": 0.095, "c": 0.073}, "Mg": {"a": 0.068, "b": 0.068, "c": 0.085}, "Mn": {"a": 0.06, "b": 0.059, "c": 0.066}, "O": {"a": 0.074, "b": 0.074, "c": 0.075}}}, "structure": {"cell": {"a": 5.199, "b": 2.969, "c": 6.406, "beta": 106.51}, "sites": [["Ag", "1a", 0, 0, 0], ["Ag", "1e", 0.5, 0.5, 0], ["Mg", "1f", 0, 0.5, 0.5], ["Mn", "1g", 0.5, 0, 0.5], ["O", "2m", 0.1333, 0, 0.338], ["O", "2n", 0.4085, 0.5, 0.661]], "relaxed_in": "r²SCAN+U (U = 1.7 eV on Mn)", "starting_structure": "a calculated one, made by putting other elements into a structure from the Materials Project or the Crystallography Open Database and relaxing it with the learned potential PET-OMat"}, "ground_state": {"method": "r²SCAN+U", "program": "dft", "energy_above_hull_meV_per_atom": 0, "magnetic_order": "antiferromagnetic"}, "notes_on_the_results": {"notes": ["The zone's boundary is listed only where a wave doubles the cell. The softest mode there has 43% of its kinetic energy on O, 40% on Mn and 17% on Mg, and moves the atoms mostly along b.", "The spectrum has no gap wider than 6 cm⁻¹.", "The forces are those of its calculated antiferromagnetic order at 0 K."]}, "run_times": {"this_property": ["r²SCAN+U single point, 104 runs (spin-polarised): from 25 s (16 atoms, 288 k-points) to 6.7 min (64 atoms, 72 k-points) on 16 vCPUs (AMD EPYC), summing to 3.8 h.", "PBEsol+U single point, 7 runs (16 atoms, spin-polarised): from 7 s (30 k-points, light settings) to 14 s (48 k-points) on 4 vCPUs (AMD EPYC), summing to 64 s.", "PBEsol+U single point, 2 runs (16 atoms, spin-polarised): 15 s (192 k-points) and 17 s (240 k-points) on 16 vCPUs (AMD EPYC).", "PBEsol+U relaxation (16 atoms, 100 k-points, spin-polarised, 6 steps): 14 s on 16 vCPUs (AMD EPYC).", "PBEsol+U search for the lowest filling of the orbitals (16 atoms, 18 k-points, spin-polarised, light settings): 5 s on 4 vCPUs (AMD EPYC).", "PBEsol+U single point with band energies, 3 runs (16 atoms, 192 k-points, spin-polarised): from 15 s (bands at 45 k-points) to 32 s (bands at 195 k-points) on 16 vCPUs (AMD EPYC), summing to 63 s.", "PBEsol+U DFPT permittivity and Born charges with their ground state (16 atoms, 120 k-points, further k-points of its own for the field's response, spin-polarised): 2.0 min on 16 vCPUs (AMD EPYC).", "phonopy, phonon spectrum and thermal properties from given force constants (8 atoms): 3 s on 4 vCPUs (AMD EPYC).", "phonopy, phonon density of states from given force constants (8 atoms): 2 s on 4 vCPUs (AMD EPYC).", "phonopy, phonon dispersion from given force constants (8 atoms): 2 s on 4 vCPUs (AMD EPYC).", "Together these used 61 vCPU-hours."]}}